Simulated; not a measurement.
{"formula": "TlInSiF6", "space_group": "P3m1", "property": "refractive index and optical absorption", "method": {"name": "r²SCAN with spin–orbit coupling, by independent particles, with the shift that would give HSE06's gap without the coupling, and without excitons, local fields or phonons", "program": "dft", "known_error": "In our tests it missed 15 measured gaps of compounds of Tl, Pb or Bi by 0.4 eV on average, mostly too low, and eight refractive indices were 4% too high."}, "notes": ["Each transition is smeared by 0.1 eV, which limits how well an onset is placed.", "In our tests on five halides of Tl or Pb, HSE06's gap with the coupling was 0.4 to 1.0 eV narrower than the measured one.", "The remaining notes are on the crystal's structure and ground state.", "Without spin–orbit coupling, the gap in r²SCAN of a halide of Tl or Pb is typically about 10% too narrow.", "With spin–orbit coupling a gap in r²SCAN is usually too narrow, so it needn't be nearer the real one than the gap without."], "values": {"refractive_index_at_long_wavelengths": 1.74, "electronic_permittivity": 3.03, "refractive_index_at_589_nm": 1.78, "refractive_index_at_589_nm_by_polarisation": {"across c": 1.79, "along c": 1.77}, "birefringence_at_long_wavelengths": 0.023, "birefringence_at_589_nm": 0.025, "abbe_number": 24, "onset_of_direct_absorption_at_1_per_μm_eV": 4.66, "onset_above_band_gap_eV": 0.04, "onset_of_direct_absorption_at_10_per_μm_eV": 4.81, "direct_absorption_at_589_nm_per_μm": 0, "efficiency_of_an_ideal_solar_cell_0.5_μm_thick_by_direct_absorption_percent": 0.0}, "structure": {"cell": {"a": 5.718, "c": 4.946}, "sites": [["Tl", "1a", 0, 0, 0], ["In", "1b", "1/3", "2/3", 0.4183], ["Si", "1c", "2/3", "1/3", 0.6637], ["F", "3d", 0.5253, 0.4747, 0.8579], ["F", "3d", 0.8077, 0.1923, 0.4673]], "relaxed_in": "r²SCAN", "starting_structure": "a calculated one from the Alexandria database"}, "ground_state": {"method": "r²SCAN", "program": "dft", "energy_above_hull_meV_per_atom": 10, "magnetic_order": "none"}, "notes_on_the_results": {"notes": ["Every transition is moved up by 0.64 eV, which without the coupling would make the least direct gap 5.04 eV, as in HSE06. The coupling narrows r²SCAN's least direct gap by 0.38 eV, to 4.02 eV, which the shift makes 4.66 eV. It narrows r²SCAN's band gap by 0.38 eV, and the same change turns the 4.99 eV in HSE06 into 4.61 eV.", "The polarisations' onsets lie close together: their spread, from where one reaches 1 per μm to where all do, is 0.03 eV.", "Up to 12 eV, the mean ε₂, smoothed by 0.1 eV, has peaks of 3.0 at 5.5 eV, 4.0 at 6.5 eV, 2.9 at 7.6 eV and 2.0 at 9.8 eV.", "Without the coupling, by the same functional and shift, absorption would reach 1 per μm at 5.04 eV, which is 0.05 eV above its band gap of 4.99 eV; the index at 589 nm would be 1.77; the Abbe number would be 25.8; a film's efficiency would be 0.0%."]}, "run_times": {"this_property": ["r²SCAN single point, 2 runs (9 atoms): 4 s (80 k-points) and 7 s (384 k-points) on 4 vCPUs (AMD EPYC).", "HSE06 single point with band energies (9 atoms, 48 k-points, bands at 2 k-points): 19 s on 16 vCPUs (Intel Xeon).", "r²SCAN+SOC single point with band energies (9 atoms, 80 k-points, with a search for the band edges over many further k-points): 9 s on 16 vCPUs (Intel Xeon).", "r²SCAN+SOC single point with independent-particle optics (9 atoms, 150 k-points, 18,750-point k-mesh for the optics, 132 bands): 13 min on 16 vCPUs (Intel Xeon).", "r²SCAN single point with independent-particle optics (9 atoms, 150 k-points, 18,750-point k-mesh for the optics, 66 bands): 3.6 min on 16 vCPUs (AMD EPYC).", "r²SCAN single point with independent-particle optics (9 atoms, 150 k-points, 66 bands, k·p interpolation between the k-points): 21 s on 4 vCPUs (AMD EPYC).", "Together these used 4.6 vCPU-hours."]}}